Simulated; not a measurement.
{"formula": "CdScPuO6", "space_group": "P-31c", "property": "band gap", "method": {"name": "HSE06, without phonons or spin–orbit coupling", "program": "dft", "known_error": "We have no test on such magnets, and in our tests on four magnetic dioxides of actinides HSE06 missed the measured gap by 0.3 eV on average."}, "notes": ["The least direct gap is taken within one spin.", "Spin–orbit coupling, which is left out, splits a partly filled f shell, and may change this gap markedly.", "The remaining notes are on the crystal's structure and ground state.", "A partly filled 5f shell has several states in r²SCAN, and a calculation can end in one that is up to 0.1 eV per atom above the lowest, with another gap and another ranking of the magnetic orders.", "r²SCAN puts the filled 5f levels of plutonium too high and the empty ones too low, so the real gap may be much wider than r²SCAN's, as it was by 1.5 to 2 eV in our tests of three dioxides.", "r²SCAN can choose the wrong magnetic order, or give one to a crystal that really has none."], "caution": "The crystal's structure or ground state is in some doubt; see the notes after the results.", "values": {"band_gap_eV": 2.76, "gap_type": "between opposite spins", "valence_top_at": "M", "conduction_bottom_at": "Γ", "least_direct_gap_eV": 2.86, "least_direct_gap_at": "Γ", "band_gap_with_spin_orbit_eV": null}, "structure": {"cell": {"a": 5.469, "c": 9.318}, "sites": [["Cd", "2b", 0, 0, 0], ["Sc", "2c", "1/3", "2/3", 0.25], ["Pu", "2d", "2/3", "1/3", 0.25], ["O", "12i", 0.0149, 0.365, 0.6369]], "relaxed_in": "r²SCAN", "starting_structure": "a calculated one from the Alexandria database"}, "ground_state": {"method": "r²SCAN", "program": "dft", "energy_above_hull_meV_per_atom": 53, "band_gap_eV": 1.6, "band_gap_with_spin_orbit_eV": 1.39, "magnetic_order": "ferromagnetic", "kind_of_order_is_decided_in_this_method": false}, "notes_on_the_results": {"notes": ["The valence top is in the minority spin, and the conduction bottom in the other.", "HSE06 with spin–orbit coupling isn't set up here for magnets. The change that the coupling makes in r²SCAN would leave a gap of 2.55 eV, but what it does to this partly filled shell there needn't hold in HSE06.", "The remaining notes are on the crystal's structure and ground state.", "The ground state's moments on plutonium are the spins alone, without the orbital moments that spin–orbit coupling brings. The real moments on plutonium, and their order, may be quite different, or they may vanish.", "The magnetic order is undecided, since the lowest states are too close to rank with confidence.", "The gap depends on the order: in r²SCAN and on the same k-points, another state, with opposed spins and no net moment, has a gap that is 0.09 eV wider."]}, "run_times": {"this_property": ["HSE06 single point with band energies, 2 runs (18 atoms, 48 k-points, bands at 2 k-points, spin-polarised): 2.2 to 3.1 min each on 16 vCPUs (Intel Xeon).", "PBEsol+U single point, 2 runs (18 atoms, 12 k-points, spin-polarised): 9 to 10 s each on 4 vCPUs (Intel Xeon).", "PBEsol+U search for the lowest filling of the orbitals (18 atoms, 12 k-points, spin-polarised, light settings): 1.7 min on 4 vCPUs (Intel Xeon).", "Together these used 93 vCPU-minutes."]}}